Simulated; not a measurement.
{"formula": "K3Ca2US6", "space_group": "C2/m", "property": "Bader charges", "method": {"name": "r²SCAN+rVV10, with Bader's analysis of the density", "program": "our DFT code", "known_error": "In our tests on over 100 crystals, our DFT code's and VASP's mean charges of an element differed by 0.01 e in the median, and by about 0.3 e at most, in perchlorates, where our DFT code's match a calculation with all the electrons."}, "notes": ["A Bader charge is not an oxidation state: in a salt it's usually smaller, and in an alloy it also counts how the atoms share the space.", "Our own script averages the atoms' charges, and gives any maximum of the density on a bond between two like atoms of a non-metal or metalloid to those atoms.", "The values leave out spin–orbit coupling.", "The remaining notes are on the crystal's structure and ground state.", "A partly filled 5f shell has several states in r²SCAN, and a calculation can end in one that is up to 0.1 eV per atom above the lowest, with another gap and another ranking of the magnetic orders.", "The ground state's moments on uranium are the spins alone, without the orbital moments that spin–orbit coupling brings. The real moments on uranium, and their order, may be quite different, or they may vanish.", "r²SCAN puts the filled 5f levels of uranium too high and the empty ones too low, so the real gap may be much wider than r²SCAN's.", "With spin–orbit coupling a gap in r²SCAN+rVV10 is usually too narrow, so it needn't be nearer the real one than the gap without.", "r²SCAN+rVV10 can choose the wrong magnetic order, or give one to a crystal that really has none."], "caution": "The crystal's structure or ground state is in some doubt; see the notes after the results.", "structure": {"cell": {"a": 7.046, "b": 12.196, "c": 7.603, "beta": 107.99}, "sites": [["K", "2a", 0, 0, 0], ["K", "4g", 0, 0.3278, 0], ["Ca", "4h", 0, 0.1662, 0.5], ["U", "2d", 0, 0.5, 0.5], ["S", "4i", 0.2577, 0, 0.7051], ["S", "8j", 0.2241, 0.3439, 0.704]], "relaxed_in": "r²SCAN+rVV10", "starting_structure": "a calculated one from the Alexandria database"}, "values": {"mean_charges_e": {"K": 0.8, "Ca": 1.52, "U": 2.21, "S": -1.28}, "mean_basin_volumes_Å3": {"K": 20.9, "Ca": 13.5, "U": 18.4, "S": 33.8}}, "ground_state": {"method": "r²SCAN+rVV10", "program": "our DFT code", "energy_above_hull_meV_per_atom": 0, "magnetic_order": "ferromagnetic", "kind_of_order_is_decided_in_this_method": false}, "notes_on_the_results": {"notes": ["The remaining notes are on the crystal's structure and ground state.", "The magnetic order is undecided, since the lowest states are too close to rank with confidence. The spins lie 7.0 Å or more apart and hardly couple, so they would be paramagnetic at all but the lowest temperatures."]}, "run_times": {"this_property": ["Our DFT code, r²SCAN+rVV10 single point with Bader charges (12 atoms, 180 k-points, spin-polarised): 16 s on 16 vCPUs (AMD EPYC)."]}}